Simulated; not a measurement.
{"formula": "VMn", "space_group": "Pm-3m", "property": "magnetocrystalline anisotropy and orbital moments", "method": {"name": "r²SCAN with spin–orbit coupling, by second variation with a local stand-in for r²SCAN's exchange–correlation kernel in the spins' response", "program": "dft", "known_error": "We haven't tested its orbital moments against measurements."}, "notes": ["In the calculated order, spins are opposed in all of the Mn–V pairs at 2.58 Å and in none of the Mn–Mn pairs at 2.97 Å. The real crystal's pattern can be another.", "Orbital moments are means over a site's atoms, within atomic spheres, in second variation, and positive where parallel to the atom's spin.", "The finest k-mesh has 1,372 points, with 29 empty bands and a smearing of 0.1 eV.", "The remaining notes are on the crystal's structure and ground state.", "r²SCAN can give a metal moments that are too large, or that the real one lacks, and can choose the wrong order.", "r²SCAN's large moments on V made several metals' volumes over 5% too large in our tests."], "caution": "The crystal's structure or ground state is in some doubt; see the notes after the results.", "values": {"anisotropy_constant_MJ_per_m3": null, "spin_magnetisation_T": 0.11, "orbital_moments_μB": {"spins along a": {"V": -0.024, "Mn": 0.006}}}, "structure": {"cell": {"a": 2.975}, "sites": [["V", "1a", 0, 0, 0], ["Mn", "1b", 0.5, 0.5, 0.5]], "relaxed_in": "r²SCAN", "starting_structure": "a measured one from the Crystallography Open Database"}, "ground_state": {"method": "r²SCAN", "program": "dft", "energy_above_hull_meV_per_atom": 0, "magnetic_order": "ferrimagnetic"}, "notes_on_the_results": {"notes": ["Spin–orbit coupling is added to the collinear state by second variation. In r²SCAN the spin moments within atomic spheres are V −1.95, Mn 2.65 μB.", "The crystal and its order are cubic, so to second order in the coupling no direction is favoured. The fourth-order constant that is left isn't calculated. In a metal it is usually some hundredths of a MJ/m³, but can be much more where an atom has a large orbital moment.", "The remaining notes are on the crystal's structure and ground state.", "Its volume ends 8% larger than in the measured structure from which it began, which is beyond the usual error.", "Learned potentials relaxed some other structures of this formula and put them higher, and DFT didn't calculate them, so one may still be lower."]}, "run_times": {"this_property": ["r²SCAN single point with force-theorem magnetic anisotropy (2 atoms, 1,372 k-points, spin-polarised): 5 s on 4 vCPUs (AMD EPYC)."]}}